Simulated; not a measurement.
{"formula": "Sn4TeSe3", "space_group": "Pm", "property": "Mössbauer parameters", "of": {"nucleus": "119Sn"}, "method": {"name": "r²SCAN+rVV10", "program": "dft", "known_error": "These runs use's own PAW data, which differ from the ground state's."}, "notes": ["The parameters are for atoms at rest. Velocities are for the γ ray of 23.87 keV. The splitting has the sign of eQVzz, for the excited level's tabulated quadrupole moment Q of −132 mb (Stone, IAEA, INDC(NDS)-0833, 2021). A site's number counts its element's sites in the structure's order.", "The isomer shift is against CaSnO₃ or SnO₂, from the density at the nucleus by a straight line that is fitted to the measured shifts of 27 sites. How well it ranks similar crystals hasn't been tested.", "Spin–orbit coupling is left out, which can move the gradients at and beside Sn and Te. In our tests it moved some heavy elements' by next to nothing, and Bi's in Bi₂Se₃ by over half."], "caution": "The crystal's structure or ground state is in some doubt; see the notes after the results.", "structure": {"cell": {"a": 7.427, "b": 4.283, "c": 7.551, "beta": 109.25}, "sites": [["Sn", "1a", 0, 0, 0], ["Sn", "1a", 0.4896, 0, 0.5107], ["Sn", "1b", 0.0229, 0.5, 0.5196], ["Sn", "1b", 0.5017, 0.5, 0.9975], ["Te", "1a", 0.7572, 0, 0.2783], ["Se", "1a", 0.2581, 0, 0.7799], ["Se", "1b", 0.2596, 0.5, 0.2904], ["Se", "1b", 0.7598, 0.5, 0.7889]], "relaxed_in": "r²SCAN+rVV10", "starting_structure": "a calculated one from the Alexandria database"}, "values": {"sites": {"Sn1": {"isomer_shift_mm_per_s": 3.62, "quadrupole_splitting_mm_per_s": 0.25, "Vzz_1e21_V_per_m2": -2.9, "asymmetry": 0.47, "Vzz_axis": "along its bonds to Se and Te"}, "Sn2": {"isomer_shift_mm_per_s": 3.63, "quadrupole_splitting_mm_per_s": 0.3, "Vzz_1e21_V_per_m2": -3.6, "asymmetry": 0.34, "Vzz_axis": "along its bonds to Se and Te"}, "Sn3": {"isomer_shift_mm_per_s": 3.58, "quadrupole_splitting_mm_per_s": -0.16, "Vzz_1e21_V_per_m2": 1.9, "asymmetry": 0.29, "Vzz_axis": "at 13° to its shortest bond (to Se)"}, "Sn4": {"isomer_shift_mm_per_s": 3.57, "quadrupole_splitting_mm_per_s": -0.15, "Vzz_1e21_V_per_m2": 1.77, "asymmetry": 0.19, "Vzz_axis": "towards a neighbouring Se"}}, "mean_isomer_shift_mm_per_s": 3.6}, "ground_state": {"method": "r²SCAN+rVV10", "program": "dft", "energy_above_hull_meV_per_atom": 41, "magnetic_order": "none"}, "notes_on_the_results": {"notes": ["By Löwdin's projections in the DFT code, Sn1's valence shell holds 1.88 s and 1.78 p electrons, of which the p orbital along the axis of Vzz holds 0.62 electrons, and the two across it 0.58 each on average; Sn2's valence shell holds 1.88 s and 1.80 p electrons, of which the p orbital along the axis of Vzz holds 0.63 electrons, and the two across it 0.58 each on average; Sn3's valence shell holds 1.87 s and 1.86 p electrons, of which the p orbital along the axis of Vzz holds 0.60 electrons, and the two across it 0.63 each on average. These counts move charge from anions to cations, so they compare only between sites with like neighbours, and to about 0.03 electron. In our tests an imbalance of under 0.2 electron followed the gradient poorly. In a few test crystals an s electron was worth about +3.6 mm/s of shift, and a p electron −0.4.", "The remaining notes are on the crystal's structure and ground state.", "Another structure of this formula, one from the Materials Project in space group Pm too but with its atoms arranged differently, lies 27 meV per atom below the crystal.", "The ground state's bands, in r²SCAN+rVV10, touch or overlap only slightly, and that functional can close a real gap."]}, "run_times": {"this_property": ["r²SCAN+rVV10 single point with electric field gradients (8 atoms, 1,760 k-points): 62 s on 16 vCPUs (Intel Xeon).", "r²SCAN+rVV10 single point with electric field gradients on a coarser k-mesh as a check (8 atoms, 864 k-points): 2.2 min on 4 vCPUs (Intel Xeon).", "r²SCAN+rVV10 single point (8 atoms, 168 k-points): 43 s on 4 vCPUs (AMD EPYC).", "Together these used 28 vCPU-minutes."]}}